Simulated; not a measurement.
{"formula": "SrCaCu2As2", "space_group": "P-3m1", "property": "spin–orbit splittings at the band edges", "method": {"name": "r²SCAN with spin–orbit coupling", "program": "dft", "known_error": "In our tests on 11 semiconductors with no atom heavier than tellurium, r²SCAN's split-off energies were typically 5% under the measured ones (in Carrier and Wei, arXiv:cond-mat/0403409), while its gaps are usually too narrow, and its spin splittings have had only one test against measurement (Sakano et al., arXiv:1205.3005)."}, "notes": ["The bands, and so the gap, were made self-consistent with spin–orbit coupling, with no atom moved.", "The crystal has an inversion, which with time reversal keeps every level twofold, so no band's spins are split.", "Coordinates of k are in the reciprocal axes of the conventional cell."], "caution": "The crystal's structure or ground state is in some doubt; see the notes after the results.", "structure": {"cell": {"a": 4.203, "c": 8.244}, "sites": [["Sr", "1a", 0, 0, 0], ["Ca", "1b", 0, 0, 0.5], ["Cu", "2d", "1/3", "2/3", 0.2657], ["As", "2d", "1/3", "2/3", 0.7387]], "relaxed_in": "r²SCAN", "starting_structure": "a calculated one from the Open Quantum Materials Database"}, "values": {"r²SCAN_gap_without_the_coupling_eV": 0.12, "r²SCAN_gap_with_the_coupling_eV": 0.08, "valence_top_at": "Γ", "conduction_bottom_at": "near k = (0.47, 0, 0.33)", "valence_spin_splitting_meV": 0, "valence_spin_splitting_coefficient_α_eV_Å": 0, "conduction_spin_splitting_meV": 0, "conduction_spin_splitting_coefficient_α_eV_Å": 0}, "ground_state": {"method": "r²SCAN", "program": "dft", "energy_above_hull_meV_per_atom": 0, "magnetic_order": "none"}, "notes_on_the_results": {"notes": ["Without the coupling, neither edge is a threefold level that lies clear of the other bands, so no split-off energy is given.", "The remaining notes are on the crystal's structure and ground state.", "In r²SCAN, a gap as narrow as this crystal's is often half the real one, or less."]}, "run_times": {"this_property": ["r²SCAN+SOC single point with band energies (6 atoms, 196 k-points, with a search for the band edges over many further k-points): 6 s on 16 vCPUs (AMD EPYC)."]}}